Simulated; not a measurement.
{"formula": "Tl2Y2PaSe6", "space_group": "C2/m", "property": "electric field gradients and quadrupole couplings", "method": {"name": "r²SCAN+rVV10", "program": "dft", "known_error": "In our tests on 74 crystals, none a known magnet or with a U, 83 quadrupole couplings lay typically 10% from the measured ones, but small ones can be far off, and in four salts with nearly degenerate d orbitals Fe's Mössbauer splittings were mostly 1.6 to 3 times too large."}, "notes": ["The gradients are for atoms at rest. Vzz is the tensor's principal value of largest size. A site's number counts its element's sites in the structure's order.", "Spin–orbit coupling is left out, which can move the gradients at and beside Tl and Pa. In our tests it moved some heavy elements' by next to nothing, and Bi's in Bi₂Se₃ by over half.", "We haven't compared a gradient at Tl with measurement, so the known error doesn't cover it.", "The gradients are those of the magnetic state, whose order, uneven filling of the orbitals or slight distortion can give a site a gradient or an asymmetry that the structure's symmetry forbids. Where it makes a site's atoms differ, the largest is given.", "The remaining notes are on the crystal's structure and ground state.", "Few compounds of Pa have been made, so a missing competing phase is likelier than usual.", "A partly filled 5f shell has several states in r²SCAN, and a calculation can end in one that is up to 0.1 eV per atom above the lowest, with another gap and another ranking of the magnetic orders.", "r²SCAN puts the filled 5f levels of protactinium too high and the empty ones too low, so the real gap may be much wider than r²SCAN's.", "With spin–orbit coupling a gap in r²SCAN+rVV10 is usually too narrow, so it needn't be nearer the real one than the gap without.", "r²SCAN+rVV10 can choose the wrong magnetic order, or give one to a crystal that really has none."], "caution": "The crystal's structure or ground state is in some doubt; see the notes after the results.", "structure": {"cell": {"a": 7.17, "b": 12.44, "c": 8.064, "beta": 107.38}, "sites": [["Tl", "4g", 0, 0.167, 0], ["Y", "4h", 0, 0.3331, 0.5], ["Pa", "2c", 0, 0, 0.5], ["Se", "4i", 0.2635, 0, 0.2939], ["Se", "8j", 0.2347, 0.1662, 0.7055]], "relaxed_in": "r²SCAN+rVV10", "starting_structure": "a calculated one from the Alexandria database"}, "values": {"sites": {"Tl": {"Vzz_1e21_V_per_m2": -6.03, "asymmetry": 0.08}, "Y": {"Vzz_1e21_V_per_m2": 1.33, "asymmetry": 0.3}, "Pa": {"Vzz_1e21_V_per_m2": null}, "Se1": {"Vzz_1e21_V_per_m2": -6.05, "asymmetry": 0.34, "Vzz_axis": "towards a neighbouring Pa"}, "Se2": {"Vzz_1e21_V_per_m2": 3.59, "asymmetry": 0.48, "Vzz_axis": "at 69° to its shortest bond (to Pa)"}}}, "ground_state": {"method": "r²SCAN+rVV10", "program": "dft", "energy_above_hull_meV_per_atom": 24, "magnetic_order": "ferromagnetic", "kind_of_order_is_decided_in_this_method": false}, "notes_on_the_results": {"notes": ["In 10²¹ V/m², Vzz comes out as +7.74 (asymmetry 0.47) at Pa. That isn't given as a value, since the f shell may be partly filled, and this calculation can't be relied on for which of its orbitals are filled.", "By Löwdin's projections, Se1's p orbital along the axis of Vzz holds 1.57 electrons, and the two across it 1.53 each on average; Se2's p orbital along the axis of Vzz holds 1.52 electrons, and the two across it 1.55 each on average. These counts move charge from anions to cations, so they compare only between sites with like neighbours, and to about 0.03 electron. In our tests an imbalance of under 0.2 electron followed the gradient poorly.", "The remaining notes are on the crystal's structure and ground state.", "The ground state's moments on protactinium are the spins alone, without the orbital moments that spin–orbit coupling brings. The real moments on protactinium, and their order, may be quite different, or they may vanish.", "The magnetic order is undecided, since the lowest states are too close to rank with confidence."]}, "run_times": {"this_property": ["r²SCAN+rVV10 single point with electric field gradients (11 atoms, 108 k-points, spin-polarised): 59 s on 16 vCPUs (Intel Xeon).", "r²SCAN+rVV10 single point (11 atoms, 108 k-points, spin-polarised): 30 s on 16 vCPUs (AMD EPYC).", "Together these used 24 vCPU-minutes."]}}